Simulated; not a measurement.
{"step": "Co(CO)3(NO)* → Co(CO)3* + NO*", "covered_by": "Si*, 18 in the cell, or 16.1 a nm²", "face": "CoSi₂(111)", "about": "Part of a network of reactions for the thermal atomic layer deposition of CoSi2 on itself. The slab was cut from the crystal at rev-vdW-DF2's lattice (a = 5.349 Å), and is 10.7 Å thick, with its lowest 50% of atoms held and Si outermost. In rev-vdW-DF2 it had the lowest surface energy of 18 endings of 9 low-index faces that aren't polar, each in its smallest cell, at chemical potentials midway between those of the film's equilibria with its two neighbouring solids. In rev-vdW-DF2's tests of this slab with Cl, CO and an adatom, a finer k-mesh than the energies' moved an energy of adsorption by up to 0.02 eV (1.6%), a wider cell (where the site was the same) by 0.01 eV (1.2%), and more held layers by 0.09 eV (7.5%), where the percentages are of those energies' mean size.", "method": "Plane-wave PAW DFT in our DFT code. rev-vdW-DF2 made the structures and vibrations, from starts that learned potentials proposed, and r²SCAN+rVV10, optB88-vdW and RPBE are single points on those structures. optB88-vdW is close kin to rev-vdW-DF2, so their agreement shows little. RPBE has no dispersion, so it binds large fragments too weakly, to the slab and to each other. A star marks what is adsorbed. Energies are electronic, with no zero-point energy unless they say so. PET-MAD ran with D3 dispersion. The slab is Co36Si72, with its lowest 54 atoms held, in a cell of 1.12 nm² by 30 Å, with a dipole correction. Its k-mesh is 2×2 shifted for structures and 3×3 shifted for energies, which are extrapolated from a Gaussian smearing of 0.2 eV. Each energy had a search for lower electronic states. rev-vdW-DF2's also tested for a magnet, and the other methods have spin only where it found one. In a bond or a structure the slab's atoms are marked (s) and the layer's (l), and z is from the slab's highest atom under the layer alone. Atoms count as bonded within 1.22 times the sum of their covalent radii plus 0.1 Å, and hollows of different stacking aren't told apart. Wavenumbers are with the slab held still, so by the reduced mass the stretch of a bond to one of its atoms is too low, by up to about half where that atom is much the lighter. The layer is held still too, so the stretch of a heavy atom's bond to one of its light atoms can be several times too low. The layer serves as the surface. Its atoms stay near their places in the lowest arrangement found in which all touch the slab, and none of the slab's moves by over about 1.8 Å. Each energy is taken against that layer alone. Whatever the equation names is added to the whole layer. Whether such a layer would form, or last at a process's temperature, isn't tested here. Each reactant and product is at its lowest found, in a cell of its own with the whole layer.", "the_layer_alone_in_rev-vdW-DF2": {"copies_by_their_bonds": {"Si to 1 Si": 9, "Si to 1 Co and 3 Si": 9}, "contacts_of_bonding_length_between_copies": {"Si–Si": 27}}, "search": "The learned potential PET-MAD began 18 scans and 40 guesses with the bonds half made, and refined the lowest. DFT tried 3 of its lowest paths, and a lower one may exist. Moves between sites are taken to be faster than the step.", "known_errors": ["Against 15 barriers of small molecules on Ru, Rh, Ir and NiAl, derived from measurements (three are those of functionals that match molecular beams, one of them RPBE), the mean absolute error was 0.41 eV (46% of the mean size) in rev-vdW-DF2, 0.50 (55%) in r²SCAN+rVV10, 0.35 (39%) in optB88-vdW and 0.16 (18%) in RPBE. On average rev-vdW-DF2 put the 7 from the gas 0.56 eV (77%) too low, the 5 splittings on the surface 0.29 eV (31%) too low and the 3 recombinations 0.28 eV (22%) too high. In rev-vdW-DF2, 29 differences between them of over 0.2 eV (0.87 on average) were 58% off, and 86% had the right sign. So rev-vdW-DF2 missed our pass mark (0.2 eV and 25%, with differences under 50% off and 85% right in sign). RPBE met it. Trends between faces are barely tested. No measured case had a halogen, a precursor or a large ligand, or was on Mo or a silicide.", "In all 26 whole reactions that were checked against tabulated enthalpies (of metal halides, carbonyls and RuO₄), all four methods put the way from the gaseous precursor to the film too far uphill, by a mean 1.6 to 1.9 eV a molecule (47% to 57% of the mean size). Their spread doesn't show this error, and how it's shared among the steps is unknown.", "That check is of clean faces. Among spectators only two values were checked, water's binding among O on Ru and CO's barrier to burning among O on Rh (with 0.44 of a layer, against the measured 0.5), and the mean absolute error was 0.18 eV (20% of the mean size) in rev-vdW-DF2, 0.33 (37%) in r²SCAN+rVV10, 0.18 (21%) in optB88-vdW and 0.27 (30%) in RPBE. These are too few for a pass.", "A lower arrangement may exist. A fragment that is no step's reactant has seldom had such a start.", "Of 161 random states and tops on covered faces, a search twice as long from another seed found one lower by over 0.1 eV for 29 (18%), by 1.12 eV at most, and only a higher one for 25. It found one for 1 of the 2 that had none.", "In 14 random cases with no spin in the narrower cells, VASP's r²SCAN+rVV10 gave the saddles' heights over their two ends within 0.008 eV of this program's on average (1.0% of their mean size), and 0.04 eV at worst."], "outcome": "The top is a saddle that was converged on DFT's forces, with a negative curvature along its mode. DFT relaxations from its two sides gave the structures before and after it. Those could stop at 0.05 eV/Å, so either may be a shelf and no true minimum.", "top_above_the_reactants_eV": {"covered": {"rev-vdW-DF2": 0.99, "r²SCAN+rVV10": 1.09, "optB88-vdW": 1.0, "RPBE": 0.88, "range": "0.21 eV, 21% of their mean size (0.10 eV without RPBE)"}}, "top_above_the_free_molecule_eV": {"covered": {"rev-vdW-DF2": 0.22, "r²SCAN+rVV10": 0.0, "optB88-vdW": 0.09, "RPBE": 1.47, "range": "1.47 eV, 330% of their mean size (0.22 eV without RPBE)", "signs": "too near zero to tell"}}, "top_above_the_products_eV": {"covered": {"rev-vdW-DF2": 0.64, "r²SCAN+rVV10": 0.79, "optB88-vdW": 0.53, "RPBE": 0.35, "range": "0.44 eV, 76% of their mean size (0.26 eV without RPBE)"}}, "reaction_energy_eV": {"covered": {"rev-vdW-DF2": 0.36, "r²SCAN+rVV10": 0.3, "optB88-vdW": 0.47, "RPBE": 0.53, "range": "0.23 eV, 55% of their mean size (0.17 eV without RPBE)", "signs": "agree"}, "clean": {"rev-vdW-DF2": -1.33, "r²SCAN+rVV10": -1.46, "optB88-vdW": -1.27, "RPBE": -0.56}}, "rates": {"about": "By transition-state theory, at kT/h over the highest in free energy of the top and the two sides, with no tunnelling, diffusion or count of equivalent paths. Where two fragments meet, a constant is per site, and is to be multiplied by both coverages. The adsorbate's atoms vibrate harmonically on a rigid slab, with imaginary modes and those under 50 cm⁻¹ raised to that, which understates the entropy of what is loosely bound. They leave out the layer's own vibrations and the entropy of its arrangements.", "°C": [200, 300, 400], "forward": {"rev-vdW-DF2_zero_point_change_to_the_top_eV": -0.05, "rev-vdW-DF2_prefactor_over_the_top_at_300_°C_per_s": "1.1e+13", "log10_rate_constant_per_s": {"rev-vdW-DF2": [2.9, 4.7, 6.0], "r²SCAN+rVV10": [1.9, 3.9, 5.3], "optB88-vdW": [2.8, 4.7, 5.9], "RPBE": [4.1, 5.7, 6.8], "range": [2.2, 1.8, 1.5], "range_without_RPBE": [1.0, 0.8, 0.7]}}, "backward": {"rev-vdW-DF2_zero_point_change_to_the_top_eV": -0.02, "rev-vdW-DF2_prefactor_over_the_top_at_300_°C_per_s": "2.1e+13", "log10_rate_constant_per_s": {"rev-vdW-DF2": [6.8, 8.0, 8.8], "r²SCAN+rVV10": [5.1, 6.6, 7.6], "optB88-vdW": [7.9, 8.9, 9.6], "RPBE": [9.8, 10.4, 10.9], "range": [4.7, 3.8, 3.3], "range_without_RPBE": [2.8, 2.3, 2.0]}}, "from_the_gas": {"about": "Of an ideal gas that is trapped at every collision, and then either leaves or takes this step, on 15 sites a nm².", "collisions_per_site_and_s_at_10_Pa": [6100.0, 5600.0, 5100.0], "log10_chance_per_collision": {"rev-vdW-DF2": [-7.6, -7.2, -6.8], "r²SCAN+rVV10": [-5.4, -5.3, -5.2], "optB88-vdW": [-6.3, -6.0, -5.8], "RPBE": [-21.0, -18.2, -16.2], "range": [15.6, 12.9, 11.0], "range_without_RPBE": [2.2, 1.9, 1.6]}}}, "in_rev-vdW-DF2": {"apart": {"Co(CO)3(NO)*": "Co to 1 Si; N to 1 Si; O to 1 Si", "Co(CO)3*": "Co to 4 Si; C to 1 Si (×2)", "NO*": "N to 2 Si; O to 1 Si"}, "along_the_path": {"before": {"eV_against_the_top_on_the_structures_mesh": -0.96, "parting_Co1–N8_Å": 1.95, "bonded": "Co to 1 Si; N to 1 Si; O to 1 Si"}, "top": {"eV_against_the_top_on_the_structures_mesh": 0.0, "parting_Co1–N8_Å": 2.58, "bonded": "Co to 2 Si; N to 1 Si; O to 1 Si"}, "after": {"eV_against_the_top_on_the_structures_mesh": -0.75, "parting_Co1–N8_Å": 4.95, "bonded": "Co to 2 Si; N to 2 Si; O to 1 Si"}}, "at_the_top": {"bonds_to_the_slab_Å": {"Co1–Si(l)": [2.5, 2.56], "N8–Si(l)": [1.8], "O9–Si(l)": [1.78]}, "own_bonds_Å": {"Co1–C2": 1.78, "C2–O3": 1.15, "Co1–C4": 1.81, "C4–O5": 1.15, "Co1–C6": 1.77, "C6–O7": 1.15, "N8–O9": 1.4}, "bader_charge_e": -1.6, "bader_charges_e": {"Co1": 0.49, "C2": 0.98, "O3": -1.09, "C4": 0.96, "O5": -1.1, "C6": 0.92, "O7": -1.11, "N8": -0.74, "O9": -0.89}, "work_function_eV": {"the_layer_alone": 5.13, "with_it": 5.14}, "wavenumbers_cm-1": "100i 35 41 57 69 73 91 95 133 148 226 304 343 350 374 405 432 444 471 493 513 519 527 753 1979 2007 2039"}}, "notes": ["Co(CO)3(NO)* is bound differently on the clean face (no bond to the slab), so the two faces' values are of unlike states.", "The clean face's top is no saddle.", "The two faces' tops are bound in unlike ways, so their difference includes a change of path.", "In RPBE the reactant lies above the free molecule at this structure, so barriers and rates from that state mean little there."], "doubts": ["Some of these results are doubtful; see the notes after them."], "notes_on_the_results": {"doubts": ["In rev-vdW-DF2 3 of 5 starts of Co(CO)3* on the clean face didn't stay as they were. The lowest of those became Co(CO)2* + CO*, 0.51 eV below the given state, which may be short-lived."]}, "run_times": ["a search for a fragment's layers with the learned potential PET-MAD (134 atoms): 4,875 s on 16 vCPUs (AMD EPYC).", "anneals by molecular dynamics, and relaxations with a learned potential, and not DFT (126 atoms): 145 s on one shared H100.", "relaxations with a learned potential, and not DFT (126 atoms): 2 s on one shared H100.", "rev-vdW-DF2 relaxation of a slab in our DFT code, 3 runs (126 atoms): 55 to 87 s each on 16 vCPUs (AMD EPYC).", "rev-vdW-DF2 single point on a slab in our DFT code, with a search for lower electronic states, 4 runs (126 to 135 atoms): 33 to 563 s each on 16 vCPUs (AMD EPYC, Intel Xeon).", "a search for a fragment's poses with the learned potential PET-MAD (135 atoms): 2,445 s on 16 vCPUs (AMD EPYC).", "a search for a step's saddles with the learned potential PET-MAD (135 atoms): 1,578 s on 16 vCPUs (Intel Xeon).", "rev-vdW-DF2 search for a saddle and its ends in our DFT code, with the learned potential PET-MAD choosing the steps (135 atoms): 2,135 s on 16 vCPUs (AMD EPYC).", "r²SCAN+rVV10 single point on a slab in our DFT code, with a search for lower electronic states, 2 runs (126 to 135 atoms): 220 to 782 s each on 16 vCPUs (AMD EPYC, Intel Xeon).", "optB88-vdW single point on a slab in our DFT code, with a search for lower electronic states, 2 runs (126 to 135 atoms): 64 to 69 s each on 16 vCPUs (AMD EPYC).", "RPBE single point on a slab in our DFT code, with a search for lower electronic states, 2 runs (126 to 135 atoms): 51 to 60 s each on 16 vCPUs (AMD EPYC).", "rev-vdW-DF2 force constants of an adsorbate by finite differences in our DFT code, 2 runs (135 atoms): 467 to 706 s each on 16 vCPUs (AMD EPYC)."]}